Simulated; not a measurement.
{"material": "NiGe on 4H-SiC(0001)", "family": "contacts to silicon carbide", "design": {"semiconductor": "4H-SiC", "face": "(0001)", "contact": "NiGe"}, "name": "NiGe on 4H-SiC(0001)", "semiconductor": "4H-SiC", "semiconductor_face": "(0001)", "contact": "NiGe", "contact_structure": "MnP type", "contact_space_group": "Pnma", "spin": "none, so any magnetic order is left out", "terminating_element": null, "segregated_element": null, "method": "Periodic cells of alternating semiconductor and contact, each with two interfaces and its own orientation of the contact, which takes the strain. The learned potential PET-MAD chose each cell's endings and arrangement. Our DFT code then relaxed all but the semiconductor's middle in r²SCAN (PAW, 480 eV). A barrier joins r²SCAN's Fermi level to the bulk's HSE06 band edges through the electrostatic potential in that middle, with spin–orbit coupling in the valence edge. It is the named face's, and the interface energy is the mean of that face's and the opposite one's. The interface energy is against the bulk semiconductor and the strained contact, whose strain energy is the learned potential's, at the chemical potentials given, which are in the middle of any range that is left free, and against the pure element for any added atoms. That with no reservoir has each cell at the potentials that favour it least, of those that the two crystals allow. A relaxation has settled once its forces are under 0.12 eV/Å and the next step promises under 0.03 eV, or once they are under 0.35 eV/Å and two steps have gained under 0.03 eV.", "check_against_measurements": {"summary": "This method failed its comparison with measurements on such contacts. Against 8 published barriers of cleanly laid or reacted contacts on bare 6H-SiC, it was 0.39 eV off (root mean square), and 0.18 eV too high on average. Seven more, on oxygen-covered 3C-SiC, were 0.71 eV too low. Over all 15, the difference between two contacts was 0.51 eV off, which is worse than the 0.41 eV of predicting none, and had the right sign in only 12 of 23 pairs that differ by 0.2 eV or more. Most compounds, and interface energies, are unchecked. The calculated gaps are 0.11 to 0.14 eV under the measured ones in Hara's thesis (Kyoto University). So these values are this method's, and aren't known to be a real contact's.", "properties": {}}, "notes": ["on this polar face the barrier is rough, as the potential's slope in the semiconductor's middle is followed in a straight line to the face", "every interface is clean and at 0 K; the search lets the outer 3 to 4 Å of each crystal mix, which for a reactive metal can take up most or all of the contact, as that may be only 11 Å thick", "the search is short and can miss the lowest arrangement, and the barriers have no image lowering or band bending", "the k-mesh is shifted to leave out the zone's centre, so states at a band's very edge aren't sampled; a negative barrier means that the Fermi level lies in the band, and its size is rough", "VASP supplied the band edges' small steps from the k-mesh to the true extrema, and the spin–orbit shift", "the search could add or remove outer atoms, so the element that meets the contact needn't be the one that usually ends this face"], "electron_barrier_eV": 1.59, "hole_barrier_eV": 1.54, "hse06_band_gap_eV": 3.14, "interface_energy_J_per_m2": 1.62, "interface_energy_with_no_reservoir_J_per_m2": 2.24, "values_are": "means over the cells", "cells_without_a_result": 0, "barrier_standard_error_eV": 0.19, "barrier_standard_error_is": "from the 0.27 eV by which such a contact's cells usually scatter", "chemical_potentials_against_the_elements_eV": {"Si": -0.36, "C": -0.36, "Ni": -0.26, "Ge": -0.26}, "cells": [{"contact_face": "(010)", "contact_strains_percent": [6.0, 0.3], "area_angstrom2": 32.8, "formula": "C36Ge14Ni18Si40", "electron_barrier_eV": 1.52, "hole_barrier_eV": 1.62, "interface_energy_J_per_m2": 1.51, "rough_electron_barrier_at_the_opposite_face_eV": 1.52, "k_mesh": [6, 4, 1], "largest_force_eV_per_angstrom": 0.078, "relaxation_settled": true, "thickest_mixed_layer_angstrom": 0.0, "contact_atoms": 32, "contact_atoms_over_3.6_angstrom_from_the_semiconductors": 20, "structure_from_the_learned_potential": {"lattice_angstrom": [[0.0, 5.327, 0.0], [-6.152, 0.0, 0.0], [1.527, -1.688, 37.636]], "species": ["Ni", "Ni", "Ge", "Ge", "Ni", "Ni", "Ni", "Si", "Si", "Si", "Si", "C", "C", "C", "C", "Si", "Si", "Si", "Si", "C", "C", "C", "C", "Si", "Si", "Si", "Si", "C", "C", "C", "C", "Si", "Si", "Si", "Si", "C", "C", "C", "C", "Si", "Si", "Si", "Si", "C", "C", "C", "C", "Si", "Si", "Si", "Si", "C", "C", "C", "C", "Si", "Si", "Si", "Si", "C", "C", "C", "C", "Si", "Si", "Si", "Si", "C", "C", "C", "C", "Si", "Si", "Si", "Si", "C", "C", "C", "C", "Si", "Si", "Si", "Si", "Ni", "Ge", "Ge", "Ni", "Ni", "Ni", "Ni", "Ge", "Ge", "Ni", "Ge", "Ge", "Ni", "Ge", "Ge", "Ni", "Ni", "Ni", "Ge", "Ge", "Ni", "Ge", "Ge", "Ni", "Ni"], "cartesian_positions_angstrom": [[-4.207, 2.96, -15.395], [-3.519, 0.341, -15.232], [-1.938, 3.94, -14.987], [-5.704, 1.276, -14.951], [-1.345, 0.546, -13.616], [-0.085, 3.227, -13.59], [-3.686, 4.009, -13.348], [-1.912, 2.579, -12.375], [-5.735, 5.18, -12.37], [-4.581, 2.419, -12.172], [-3.166, 0.402, -12.179], [-6.099, 5.301, -10.462], [-1.587, 2.656, -10.447], [-3.059, 0.034, -10.333], [-4.633, 2.656, -10.317], [-1.516, 4.436, -9.829], [-0.032, 1.758, -9.807], [-4.592, 4.438, -9.748], [-3.086, 1.79, -9.702], [-1.526, 4.435, -7.912], [-0.019, 1.764, -7.9], [-4.611, 4.441, -7.866], [-3.077, 1.782, -7.836], [-6.153, 3.543, -7.256], [-1.539, 0.877, -7.243], [-4.625, 0.89, -7.24], [-3.066, 3.56, -7.238], [-6.152, 3.547, -5.357], [-1.536, 0.882, -5.35], [-3.071, 3.556, -5.346], [-4.619, 0.89, -5.348], [-4.615, 4.439, -4.726], [-6.154, 1.775, -4.723], [-1.535, 4.438, -4.722], [-3.076, 1.775, -4.727], [-4.614, 4.44, -2.836], [-6.152, 1.776, -2.836], [-1.538, 4.44, -2.836], [-3.076, 1.776, -2.836], [-3.076, 5.327, -2.205], [-4.614, 2.664, -2.205], [0.0, 0.0, -2.205], [-1.538, 2.664, -2.205], [-3.076, 5.327, -0.312], [-4.614, 2.664, -0.312], [0.0, 0.0, -0.312], [-1.538, 2.664, -0.312], [-4.614, 4.44, 0.312], [-6.152, 1.776, 0.312], [-1.538, 4.44, 0.312], [-3.076, 1.776, 0.312], [-4.614, 4.44, 2.199], [-6.152, 1.776, 2.199], [-1.538, 4.44, 2.199], [-3.076, 1.776, 2.199], [-6.152, 3.552, 2.83], [-1.538, 0.888, 2.83], [-3.076, 3.552, 2.83], [-4.614, 0.888, 2.83], [-6.151, 3.552, 4.729], [-1.536, 0.892, 4.728], [-3.077, 3.556, 4.729], [-4.613, 0.888, 4.729], [-4.617, 4.441, 5.354], [-6.148, 1.776, 5.353], [-1.537, 4.443, 5.344], [-3.076, 1.779, 5.344], [-1.539, 4.443, 7.23], [-3.073, 1.779, 7.232], [-6.144, 1.775, 7.254], [-4.62, 4.44, 7.256], [-3.07, 5.332, 7.861], [-1.538, 2.672, 7.859], [-4.599, 2.661, 7.871], [-0.017, 5.325, 7.884], [-1.539, 2.674, 9.739], [-3.076, 5.327, 9.743], [-4.596, 2.656, 9.792], [-0.045, 5.322, 9.819], [-4.622, 4.468, 10.341], [-0.01, 1.79, 10.351], [-3.018, 1.747, 10.443], [-1.588, 4.416, 10.509], [-4.392, 2.772, 12.035], [-0.481, 2.342, 12.694], [-4.26, 5.066, 12.704], [-2.058, 4.04, 12.774], [-2.592, 1.317, 12.784], [-5.695, 3.899, 14.303], [-5.092, 1.258, 14.312], [-1.173, 0.24, 14.293], [-3.431, 2.906, 14.349], [-2.006, 3.973, 15.933], [-4.328, 4.992, 15.985], [-0.316, 2.324, 15.995], [-2.621, 1.29, 15.938], [-3.367, 2.879, 17.64], [-1.261, 0.23, 17.639], [-5.7, 3.934, 17.641], [-5.082, 1.269, 17.641], [-1.997, 3.948, 19.3], [-4.345, 5.007, 19.329], [-0.278, 2.337, 19.327], [-2.617, 1.288, 19.349], [-3.464, 2.952, 20.907], [-1.142, 0.228, 20.914], [-5.699, 3.906, 21.052], [-5.074, 1.249, 21.05]]}, "structure_relaxed_in_r2scan": {"lattice_angstrom": [[0.0, 5.327, 0.0], [-6.152, 0.0, 0.0], [1.516, -1.665, 37.638]], "species": ["Ni", "Ni", "Ge", "Ge", "Ni", "Ni", "Ni", "Si", "Si", "Si", "Si", "C", "C", "C", "C", "Si", "Si", "Si", "Si", "C", "C", "C", "C", "Si", "Si", "Si", "Si", "C", "C", "C", "C", "Si", "Si", "Si", "Si", "C", "C", "C", "C", "Si", "Si", "Si", "Si", "C", "C", "C", "C", "Si", "Si", "Si", "Si", "C", "C", "C", "C", "Si", "Si", "Si", "Si", "C", "C", "C", "C", "Si", "Si", "Si", "Si", "C", "C", "C", "C", "Si", "Si", "Si", "Si", "C", "C", "C", "C", "Si", "Si", "Si", "Si", "Ni", "Ge", "Ge", "Ni", "Ni", "Ni", "Ni", "Ge", "Ge", "Ni", "Ge", "Ge", "Ni", "Ge", "Ge", "Ni", "Ni", "Ni", "Ge", "Ge", "Ni", "Ge", "Ge", "Ni", "Ni"], "cartesian_positions_angstrom": [[-4.194, 2.953, -15.382], [-3.519, 0.319, -15.223], [-1.925, 3.94, -14.956], [-5.697, 1.287, -14.968], [-1.32, 0.565, -13.617], [-0.091, 3.207, -13.569], [-3.717, 4.027, -13.345], [-1.918, 2.568, -12.363], [-5.752, 5.162, -12.372], [-4.552, 2.426, -12.166], [-3.17, 0.406, -12.185], [-6.098, 5.307, -10.467], [-1.587, 2.66, -10.444], [-3.062, 0.045, -10.337], [-4.625, 2.662, -10.315], [-1.52, 4.441, -9.834], [-0.027, 1.766, -9.808], [-4.592, 4.444, -9.749], [-3.082, 1.791, -9.691], [-1.528, 4.438, -7.912], [-0.018, 1.766, -7.899], [-4.611, 4.443, -7.866], [-3.077, 1.784, -7.83], [-6.155, 3.546, -7.259], [-1.538, 0.878, -7.244], [-4.626, 0.889, -7.242], [-3.067, 3.562, -7.24], [-6.154, 3.546, -5.357], [-1.537, 0.881, -5.349], [-3.072, 3.555, -5.346], [-4.62, 0.888, -5.348], [-4.616, 4.439, -4.728], [-6.155, 1.774, -4.724], [-1.536, 4.438, -4.723], [-3.077, 1.775, -4.728], [-4.614, 4.44, -2.836], [-6.152, 1.776, -2.836], [-1.538, 4.44, -2.836], [-3.076, 1.776, -2.836], [-3.076, 5.327, -2.205], [-4.614, 2.664, -2.205], [0.0, 0.0, -2.205], [-1.538, 2.664, -2.205], [-3.076, 5.327, -0.312], [-4.614, 2.664, -0.312], [0.0, 0.0, -0.312], [-1.538, 2.664, -0.312], [-4.614, 4.44, 0.312], [-6.152, 1.776, 0.312], [-1.538, 4.44, 0.312], [-3.076, 1.776, 0.312], [-4.614, 4.44, 2.199], [-6.152, 1.776, 2.199], [-1.538, 4.44, 2.199], [-3.076, 1.776, 2.199], [-6.152, 3.552, 2.83], [-1.538, 0.888, 2.83], [-3.076, 3.552, 2.83], [-4.614, 0.888, 2.83], [-6.151, 3.545, 4.724], [-1.535, 0.884, 4.723], [-3.077, 3.549, 4.724], [-4.613, 0.881, 4.723], [-4.616, 4.435, 5.355], [-6.148, 1.77, 5.354], [-1.536, 4.437, 5.346], [-3.075, 1.773, 5.345], [-1.537, 4.434, 7.228], [-3.072, 1.77, 7.228], [-6.146, 1.767, 7.248], [-4.618, 4.433, 7.25], [-3.068, 5.324, 7.865], [-1.539, 2.663, 7.863], [-4.6, 2.654, 7.869], [-0.015, 5.317, 7.889], [-1.537, 2.663, 9.734], [-3.066, 5.32, 9.742], [-4.592, 2.651, 9.779], [-0.036, 5.315, 9.812], [-4.612, 4.469, 10.348], [-0.014, 1.781, 10.358], [-3.013, 1.738, 10.445], [-1.579, 4.4, 10.512], [-4.446, 2.726, 12.027], [-0.5, 2.351, 12.691], [-4.251, 5.046, 12.699], [-2.04, 4.05, 12.763], [-2.602, 1.318, 12.779], [-5.686, 3.915, 14.324], [-5.108, 1.271, 14.306], [-1.188, 0.252, 14.291], [-3.424, 2.932, 14.32], [-2.002, 3.987, 15.962], [-4.323, 5.009, 15.98], [-0.309, 2.34, 15.993], [-2.62, 1.318, 15.943], [-3.359, 2.894, 17.645], [-1.274, 0.252, 17.65], [-5.695, 3.965, 17.651], [-5.087, 1.292, 17.648], [-2.005, 3.962, 19.314], [-4.347, 5.022, 19.34], [-0.28, 2.356, 19.335], [-2.612, 1.304, 19.372], [-3.458, 2.965, 20.93], [-1.149, 0.238, 20.947], [-5.69, 3.922, 21.06], [-5.088, 1.276, 21.05]]}}, {"contact_face": "(100)", "contact_strains_percent": [6.0, 3.0], "area_angstrom2": 65.5, "formula": "C64Ge30Ni39Si72", "electron_barrier_eV": 1.67, "hole_barrier_eV": 1.47, "interface_energy_J_per_m2": 1.73, "rough_electron_barrier_at_the_opposite_face_eV": 1.28, "k_mesh": [4, 4, 1], "largest_force_eV_per_angstrom": 0.119, "relaxation_settled": true, "thickest_mixed_layer_angstrom": 0.0, "contact_atoms": 69, "contact_atoms_over_3.6_angstrom_from_the_semiconductors": 43, "structure_from_the_learned_potential": {"lattice_angstrom": [[6.152, 0.0, 0.0], [0.0, 10.655, 0.0], [1.226, 2.326, 36.074]], "species": ["Ni", "Ni", "Ni", "Ni", "Ni", "Ni", "Ge", "Ge", "Ge", "Ge", "Ge", "Ge", "Ni", "Ni", "Ni", "Ni", "Ni", "Ni", "Ni", "Ni", "Si", "Si", "Si", "Si", "Si", "Si", "Si", "Si", "C", "C", "C", "C", "C", "C", "C", "C", "Si", "Si", "Si", "Si", "Si", "Si", "Si", "Si", "C", "C", "C", "C", "C", "C", "C", "C", "Si", "Si", "Si", "Si", "Si", "Si", "Si", "Si", "C", "C", "C", "C", "C", "C", "C", "C", "Si", "Si", "Si", "Si", "Si", "Si", "Si", "Si", "C", "C", "C", "C", "C", "C", "C", "C", "Si", "Si", "Si", "Si", "Si", "Si", "Si", "Si", "C", "C", "C", "C", "C", "C", "C", "C", "Si", "Si", "Si", "Si", "Si", "Si", "Si", "Si", "C", "C", "C", "C", "C", "C", "C", "C", "Si", "Si", "Si", "Si", "Si", "Si", "Si", "Si", "C", "C", "C", "C", "C", "C", "C", "C", "Si", "Si", "Si", "Si", "Si", "Si", "Si", "Si", "C", "C", "C", "C", "C", "C", "C", "C", "Si", "Si", "Si", "Si", "Si", "Si", "Si", "Si", "Ni", "Ni", "Ni", "Ni", "Ni", "Ni", "Ni", "Ge", "Ge", "Ge", "Ge", "Ge", "Ge", "Ni", "Ni", "Ni", "Ni", "Ni", "Ni", "Ge", "Ge", "Ge", "Ge", "Ge", "Ge", "Ni", "Ni", "Ni", "Ni", "Ni", "Ni", "Ge", "Ge", "Ge", "Ge", "Ge", "Ge", "Ni", "Ni", "Ni", "Ni", "Ni", "Ni", "Ge", "Ge", "Ge", "Ge", "Ge", "Ge"], "cartesian_positions_angstrom": [[4.345, 2.751, -13.788], [4.479, 6.368, -13.759], [1.66, 1.107, -13.761], [1.609, 8.105, -13.724], [4.508, 9.812, -13.661], [1.621, 4.448, -13.629], [5.604, 1.054, -12.66], [5.55, 4.54, -12.648], [5.654, 8.036, -12.517], [2.447, 9.95, -12.518], [2.484, 6.346, -12.497], [2.544, 2.707, -12.298], [4.638, 6.327, -11.204], [4.565, 2.747, -11.182], [1.465, 0.996, -11.17], [1.436, 8.067, -11.172], [3.785, 8.64, -11.103], [5.946, 9.937, -11.069], [0.702, 3.362, -11.009], [2.937, 4.624, -10.99], [4.982, 4.521, -9.838], [2.871, 6.858, -9.837], [5.904, 1.526, -9.823], [1.818, 9.837, -9.833], [3.21, 1.535, -9.785], [0.149, 6.869, -9.757], [4.387, 10.066, -9.585], [1.36, 4.777, -9.54], [4.661, 4.446, -7.927], [1.566, 9.772, -7.924], [3.051, 7.073, -7.912], [6.116, 1.743, -7.909], [3.065, 1.794, -7.895], [6.147, 7.124, -7.876], [4.603, 9.767, -7.78], [1.542, 4.444, -7.749], [3.105, 3.562, -7.276], [0.013, 8.892, -7.272], [1.53, 0.891, -7.277], [4.613, 6.216, -7.273], [3.068, 8.852, -7.246], [-0.0, 3.524, -7.24], [4.592, 0.897, -7.198], [1.526, 6.232, -7.186], [3.07, 8.866, -5.353], [0.009, 8.883, -5.366], [4.607, 0.893, -5.326], [3.092, 3.553, -5.367], [1.535, 0.889, -5.373], [-0.002, 3.538, -5.349], [4.612, 6.215, -5.37], [1.535, 6.225, -5.318], [4.613, 9.762, -4.727], [1.539, 9.767, -4.726], [0.0, 1.771, -4.716], [4.618, 4.438, -4.725], [3.071, 1.782, -4.722], [1.542, 4.434, -4.728], [-0.006, 7.11, -4.72], [3.078, 7.1, -4.713], [4.614, 9.767, -2.836], [1.538, 9.767, -2.836], [0.0, 1.776, -2.836], [4.614, 4.44, -2.836], [3.076, 1.776, -2.836], [1.538, 4.44, -2.836], [0.0, 7.103, -2.836], [3.076, 7.103, -2.836], [0.0, 0.0, -2.205], [3.076, 0.0, -2.205], [1.538, 2.664, -2.205], [0.0, 5.327, -2.205], [4.614, 2.664, -2.205], [3.076, 5.327, -2.205], [1.538, 7.991, -2.205], [4.614, 7.991, -2.205], [0.0, 0.0, -0.312], [3.076, 0.0, -0.312], [1.538, 2.664, -0.312], [0.0, 5.327, -0.312], [4.614, 2.664, -0.312], [3.076, 5.327, -0.312], [1.538, 7.991, -0.312], [4.614, 7.991, -0.312], [4.614, 9.767, 0.312], [1.538, 9.767, 0.312], [0.0, 1.776, 0.312], [4.614, 4.44, 0.312], [3.076, 1.776, 0.312], [1.538, 4.44, 0.312], [0.0, 7.103, 0.312], [3.076, 7.103, 0.312], [4.614, 9.767, 2.199], [1.538, 9.767, 2.199], [0.0, 1.776, 2.199], [4.614, 4.44, 2.199], [3.076, 1.776, 2.199], [1.538, 4.44, 2.199], [0.0, 7.103, 2.199], [3.076, 7.103, 2.199], [3.076, 8.879, 2.83], [0.0, 8.879, 2.83], [4.614, 0.888, 2.83], [3.076, 3.552, 2.83], [1.538, 0.888, 2.83], [0.0, 3.552, 2.83], [4.614, 6.215, 2.83], [1.538, 6.215, 2.83], [3.079, 8.881, 4.721], [0.004, 8.881, 4.735], [4.616, 0.895, 4.728], [3.072, 3.554, 4.738], [1.542, 0.887, 4.724], [-0.002, 3.553, 4.724], [4.614, 6.219, 4.722], [1.535, 6.211, 4.724], [4.612, 9.776, 5.346], [1.549, 9.768, 5.352], [0.01, 1.778, 5.347], [4.617, 4.446, 5.348], [3.072, 1.774, 5.357], [1.527, 4.437, 5.362], [0.002, 7.098, 5.35], [3.071, 7.104, 5.336], [3.063, 7.104, 7.214], [0.019, 1.778, 7.234], [4.614, 4.45, 7.236], [4.615, 9.78, 7.236], [0.001, 7.095, 7.245], [1.56, 9.769, 7.249], [3.071, 1.773, 7.258], [1.514, 4.437, 7.264], [4.605, 7.993, 7.821], [4.623, 2.664, 7.827], [3.059, 5.329, 7.847], [0.016, 10.654, 7.851], [1.536, 7.99, 7.87], [3.089, 10.661, 7.905], [6.137, 5.332, 7.92], [1.544, 2.668, 7.918], [4.584, 7.996, 9.676], [4.642, 2.66, 9.683], [3.046, 5.331, 9.708], [0.031, 10.646, 9.731], [1.528, 7.993, 9.781], [1.551, 2.671, 9.862], [3.104, 0.022, 9.876], [6.129, 5.341, 9.907], [4.518, 4.396, 10.37], [3.082, 7.091, 10.367], [6.14, 1.758, 10.384], [4.689, 9.726, 10.408], [6.093, 7.182, 10.418], [1.533, 9.757, 10.418], [3.154, 1.842, 10.486], [1.573, 4.468, 10.521], [3.157, 10.377, 12.079], [5.552, 5.383, 12.158], [5.388, 8.517, 12.317], [3.762, 3.33, 12.347], [5.383, 1.344, 12.434], [3.186, 6.969, 12.554], [1.789, 4.842, 12.779], [0.737, 10.296, 12.966], [0.859, 7.049, 13.143], [0.333, 3.176, 13.19], [3.547, 1.455, 13.793], [3.902, 5.157, 13.827], [3.71, 8.787, 13.858], [6.111, 5.148, 14.715], [2.266, 10.407, 14.775], [6.065, 8.701, 14.782], [2.493, 3.343, 14.765], [5.991, 1.437, 14.822], [2.524, 6.861, 14.909], [4.718, 10.399, 15.85], [4.799, 3.302, 15.802], [4.812, 6.892, 15.846], [1.683, 8.643, 16.314], [1.679, 1.561, 16.258], [1.704, 5.074, 16.29], [5.582, 8.651, 17.314], [5.572, 1.532, 17.306], [5.602, 5.082, 17.264], [2.926, 10.434, 17.354], [2.954, 3.296, 17.317], [2.949, 6.872, 17.364], [0.681, 10.42, 18.388], [0.675, 3.308, 18.356], [0.68, 6.863, 18.37], [3.752, 8.647, 18.797], [3.753, 1.542, 18.795], [3.756, 5.084, 18.76], [5.989, 8.631, 19.821], [5.994, 1.54, 19.826], [5.965, 5.092, 19.78], [2.538, 10.421, 19.873], [2.519, 3.321, 19.834], [2.533, 6.863, 19.866], [4.767, 10.425, 20.911], [4.775, 3.282, 20.891], [4.751, 6.881, 20.928], [1.722, 8.605, 21.262], [1.716, 1.576, 21.26], [1.635, 5.102, 21.228]]}, "structure_relaxed_in_r2scan": {"lattice_angstrom": [[6.152, 0.0, 0.0], [0.0, 10.655, 0.0], [1.241, 2.314, 36.024]], "species": ["Ni", "Ni", "Ni", "Ni", "Ni", "Ni", "Ge", "Ge", "Ge", "Ge", "Ge", "Ge", "Ni", "Ni", "Ni", "Ni", "Ni", "Ni", "Ni", "Ni", "Si", "Si", "Si", "Si", "Si", "Si", "Si", "Si", "C", "C", "C", "C", "C", "C", "C", "C", "Si", "Si", "Si", "Si", "Si", "Si", "Si", "Si", "C", "C", "C", "C", "C", "C", "C", "C", "Si", "Si", "Si", "Si", "Si", "Si", "Si", "Si", "C", "C", "C", "C", "C", "C", "C", "C", "Si", "Si", "Si", "Si", "Si", "Si", "Si", "Si", "C", "C", "C", "C", "C", "C", "C", "C", "Si", "Si", "Si", "Si", "Si", "Si", "Si", "Si", "C", "C", "C", "C", "C", "C", "C", "C", "Si", "Si", "Si", "Si", "Si", "Si", "Si", "Si", "C", "C", "C", "C", "C", "C", "C", "C", "Si", "Si", "Si", "Si", "Si", "Si", "Si", "Si", "C", "C", "C", "C", "C", "C", "C", "C", "Si", "Si", "Si", "Si", "Si", "Si", "Si", "Si", "C", "C", "C", "C", "C", "C", "C", "C", "Si", "Si", "Si", "Si", "Si", "Si", "Si", "Si", "Ni", "Ni", "Ni", "Ni", "Ni", "Ni", "Ni", "Ge", "Ge", "Ge", "Ge", "Ge", "Ge", "Ni", "Ni", "Ni", "Ni", "Ni", "Ni", "Ge", "Ge", "Ge", "Ge", "Ge", "Ge", "Ni", "Ni", "Ni", "Ni", "Ni", "Ni", "Ge", "Ge", "Ge", "Ge", "Ge", "Ge", "Ni", "Ni", "Ni", "Ni", "Ni", "Ni", "Ge", "Ge", "Ge", "Ge", "Ge", "Ge"], "cartesian_positions_angstrom": [[4.392, 2.822, -13.74], [4.49, 6.338, -13.722], [1.558, 1.092, -13.718], [1.523, 8.148, -13.699], [4.53, 9.814, -13.632], [1.62, 4.452, -13.595], [5.568, 1.078, -12.653], [5.564, 4.566, -12.612], [5.62, 8.033, -12.488], [2.439, 9.957, -12.539], [2.476, 6.397, -12.534], [2.545, 2.683, -12.315], [4.655, 6.336, -11.157], [4.549, 2.728, -11.167], [1.486, 0.993, -11.146], [1.419, 8.054, -11.165], [3.761, 8.65, -11.09], [5.953, 9.946, -11.067], [0.698, 3.346, -11.005], [2.944, 4.645, -11.032], [4.978, 4.506, -9.846], [2.865, 6.871, -9.838], [5.916, 1.538, -9.824], [1.829, 9.823, -9.842], [3.22, 1.524, -9.774], [0.174, 6.853, -9.738], [4.4, 10.061, -9.581], [1.378, 4.765, -9.554], [4.667, 4.445, -7.934], [1.572, 9.769, -7.931], [3.052, 7.074, -7.917], [6.118, 1.744, -7.914], [3.067, 1.795, -7.892], [6.15, 7.124, -7.87], [4.606, 9.769, -7.779], [1.546, 4.447, -7.759], [3.107, 3.561, -7.283], [0.016, 8.89, -7.277], [1.532, 0.888, -7.282], [4.614, 6.216, -7.277], [3.072, 8.85, -7.247], [0.005, 3.525, -7.245], [4.594, 0.897, -7.194], [1.529, 6.228, -7.184], [3.07, 8.864, -5.351], [0.01, 8.882, -5.365], [4.608, 0.892, -5.323], [3.093, 3.551, -5.368], [1.536, 0.885, -5.371], [-0.001, 3.536, -5.35], [4.612, 6.211, -5.366], [1.535, 6.222, -5.316], [4.615, 9.76, -4.73], [1.538, 9.765, -4.728], [0.002, 1.771, -4.718], [4.618, 4.436, -4.727], [3.071, 1.782, -4.725], [1.544, 4.432, -4.731], [-0.005, 7.11, -4.724], [3.079, 7.099, -4.716], [4.614, 9.767, -2.836], [1.538, 9.767, -2.836], [0.0, 1.776, -2.836], [4.614, 4.44, -2.836], [3.076, 1.776, -2.836], [1.538, 4.44, -2.836], [0.0, 7.103, -2.836], [3.076, 7.103, -2.836], [0.0, 0.0, -2.205], [3.076, 0.0, -2.205], [1.538, 2.664, -2.205], [0.0, 5.327, -2.205], [4.614, 2.664, -2.205], [3.076, 5.327, -2.205], [1.538, 7.991, -2.205], [4.614, 7.991, -2.205], [0.0, 0.0, -0.312], [3.076, 0.0, -0.312], [1.538, 2.664, -0.312], [0.0, 5.327, -0.312], [4.614, 2.664, -0.312], [3.076, 5.327, -0.312], [1.538, 7.991, -0.312], [4.614, 7.991, -0.312], [4.614, 9.767, 0.312], [1.538, 9.767, 0.312], [0.0, 1.776, 0.312], [4.614, 4.44, 0.312], [3.076, 1.776, 0.312], [1.538, 4.44, 0.312], [0.0, 7.103, 0.312], [3.076, 7.103, 0.312], [4.614, 9.767, 2.199], [1.538, 9.767, 2.199], [0.0, 1.776, 2.199], [4.614, 4.44, 2.199], [3.076, 1.776, 2.199], [1.538, 4.44, 2.199], [0.0, 7.103, 2.199], [3.076, 7.103, 2.199], [3.076, 8.879, 2.83], [0.0, 8.879, 2.83], [4.614, 0.888, 2.83], [3.076, 3.552, 2.83], [1.538, 0.888, 2.83], [0.0, 3.552, 2.83], [4.614, 6.215, 2.83], [1.538, 6.215, 2.83], [3.078, 8.876, 4.716], [0.002, 8.877, 4.731], [4.614, 0.89, 4.723], [3.071, 3.549, 4.735], [1.54, 0.882, 4.717], [-0.003, 3.549, 4.718], [4.612, 6.214, 4.716], [1.533, 6.206, 4.717], [4.61, 9.773, 5.348], [1.548, 9.765, 5.353], [0.009, 1.776, 5.345], [4.616, 4.444, 5.349], [3.07, 1.769, 5.36], [1.524, 4.435, 5.363], [0.001, 7.094, 5.351], [3.068, 7.099, 5.336], [3.059, 7.098, 7.208], [0.018, 1.773, 7.223], [4.612, 4.447, 7.231], [4.611, 9.776, 7.232], [-0.002, 7.092, 7.238], [1.557, 9.764, 7.244], [3.07, 1.767, 7.256], [1.513, 4.433, 7.261], [4.602, 7.988, 7.818], [4.624, 2.661, 7.824], [3.058, 5.324, 7.851], [0.014, 10.652, 7.852], [1.532, 7.988, 7.874], [3.085, 10.654, 7.913], [6.134, 5.331, 7.924], [1.541, 2.664, 7.92], [4.575, 7.992, 9.659], [4.656, 2.658, 9.667], [3.05, 5.325, 9.712], [0.036, 10.647, 9.72], [1.525, 7.991, 9.774], [1.553, 2.671, 9.85], [3.109, 0.016, 9.878], [6.132, 5.348, 9.896], [4.522, 4.384, 10.375], [3.082, 7.092, 10.363], [6.145, 1.754, 10.395], [4.7, 9.714, 10.41], [6.085, 7.195, 10.434], [1.524, 9.753, 10.419], [3.163, 1.849, 10.479], [1.574, 4.466, 10.526], [3.131, 10.437, 12.063], [5.553, 5.276, 12.183], [5.439, 8.649, 12.349], [3.655, 3.296, 12.369], [5.388, 1.356, 12.445], [3.184, 6.982, 12.547], [1.78, 4.886, 12.782], [0.783, 10.353, 13.015], [0.813, 7.048, 13.143], [0.379, 3.171, 13.212], [3.583, 1.467, 13.834], [3.901, 5.15, 13.812], [3.726, 8.774, 13.868], [6.114, 5.192, 14.743], [2.31, 10.415, 14.805], [6.082, 8.687, 14.815], [2.495, 3.353, 14.78], [5.974, 1.459, 14.849], [2.524, 6.838, 14.908], [4.732, 10.399, 15.877], [4.808, 3.328, 15.813], [4.812, 6.899, 15.846], [1.706, 8.626, 16.322], [1.673, 1.574, 16.272], [1.708, 5.081, 16.319], [5.616, 8.64, 17.315], [5.583, 1.548, 17.318], [5.618, 5.089, 17.289], [2.889, 10.442, 17.355], [2.935, 3.302, 17.326], [2.957, 6.872, 17.371], [0.663, 10.441, 18.406], [0.674, 3.316, 18.396], [0.686, 6.852, 18.41], [3.772, 8.655, 18.774], [3.734, 1.532, 18.792], [3.748, 5.096, 18.76], [5.987, 8.646, 19.804], [5.916, 1.548, 19.834], [5.919, 5.074, 19.792], [2.565, 10.382, 19.853], [2.566, 3.329, 19.821], [2.575, 6.9, 19.87], [4.76, 10.402, 20.936], [4.763, 3.303, 20.947], [4.778, 6.888, 20.91], [1.727, 8.618, 21.259], [1.721, 1.574, 21.165], [1.655, 5.108, 21.165]]}}], "notes_on_the_results": {"notes": ["the search could add or remove atoms at the chemical potentials given, as if from a reservoir, and the interface energy includes what that gained; had the two crystals been their only source, with pure elements left over, the same cells would give 2.24 J/m², or less if those elements reacted in turn"]}, "run_times": ["structure search with the learned potential PET-MAD, 2 runs (108 to 205 atoms): 590 to 1,098 s each on 16 vCPUs (AMD EPYC).", "r²SCAN relaxation in our DFT code, 2 runs (108 to 205 atoms): 79 to 133 s each on 16 vCPUs (AMD EPYC).", "r²SCAN single point in our DFT code (108 atoms): 551 s on 16 vCPUs (AMD EPYC).", "r²SCAN single point in our DFT code (205 atoms): 241 s on 16 vCPUs (Intel Xeon)."]}